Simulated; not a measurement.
{"formula": "Cs3Ce2SnS6", "space_group": "C2/m", "property": "Mössbauer parameters", "of": {"nucleus": "119Sn"}, "method": {"name": "r²SCAN+rVV10", "program": "dft", "known_error": "In our tests its isomer shifts missed 27 measured ones by 0.12 mm/s on average, and its splittings were typically a quarter off, and too large for tin(II)."}, "notes": ["The parameters are for atoms at rest. Velocities are for the γ ray of 23.87 keV. The splitting has the sign of eQVzz, for the excited level's tabulated quadrupole moment Q of −132 mb (Stone, IAEA, INDC(NDS)-0833, 2021).", "The hyperfine field rests on the calculated magnetic order, leaves out its orbital and dipolar parts, and isn't given as a value. At Sb in Pd₂MnSb it was 15% too large (Phys. Rev. C 13, OSTI 7362589).", "The isomer shift is against CaSnO₃ or SnO₂, from the density at the nucleus by a straight line that is fitted to the measured shifts of 27 sites. How well it ranks similar crystals hasn't been tested.", "Spin–orbit coupling is left out, which can move the gradients at and beside Ce and Sn. In our tests it moved some heavy elements' by next to nothing, and Bi's in Bi₂Se₃ by over half.", "The gradients are those of the magnetic state, whose order, uneven filling of the orbitals or slight distortion can give a site a gradient or an asymmetry that the structure's symmetry forbids.", "The remaining notes are on the crystal's structure and ground state.", "r²SCAN leaves the 4f electron of trivalent Ce at the Fermi level, which can make an insulator a metal. A partly filled 4f shell has several states in r²SCAN, and a calculation can end in one that is up to 0.1 eV per atom above the lowest.", "r²SCAN+rVV10 can give a metal moments that are too large, or that the real one lacks, and can choose the wrong order."], "caution": "The crystal's structure or ground state is in some doubt; see the notes after the results.", "values": {"sites": {"Sn": {"isomer_shift_mm_per_s": 3.96, "quadrupole_splitting_mm_per_s": 0.05, "Vzz_1e21_V_per_m2": -0.63, "asymmetry": 0.24, "Vzz_axis": "at 18° to its shortest bond (to S)", "contact_hyperfine_field_T": null}}}, "structure": {"cell": {"a": 7.308, "b": 12.643, "c": 8.303, "beta": 106.94}, "sites": [["Cs", "2a", 0, 0, 0], ["Cs", "4g", 0, 0.3403, 0], ["Ce", "4h", 0, 0.1672, 0.5], ["Sn", "2d", 0, 0.5, 0.5], ["S", "4i", 0.2143, 0, 0.683], ["S", "8j", 0.2358, 0.3264, 0.6867]], "relaxed_in": "r²SCAN+rVV10", "starting_structure": "a calculated one from the Alexandria database"}, "ground_state": {"method": "r²SCAN+rVV10", "program": "dft", "energy_above_hull_meV_per_atom": 41, "magnetic_order": "antiferromagnetic", "kind_of_order_is_decided_in_this_method": false}, "notes_on_the_results": {"notes": ["At Sn the calculation gives a contact hyperfine field of zero.", "By Löwdin's projections, Sn's valence shell holds 1.89 s and 1.56 p electrons, of which the p orbital along the axis of Vzz holds 0.52 electrons, and the two across it 0.52 each on average. These counts move charge from anions to cations, so they compare only between sites with like neighbours, and to about 0.03 electron. In our tests an imbalance of under 0.2 electron followed the gradient poorly. In a few test crystals an s electron was worth about +3.6 mm/s of shift, and a p electron −0.4.", "The remaining notes are on the crystal's structure and ground state.", "The magnetic order is undecided, since the states that were compared may fill their orbitals differently.", "The ground state's Fermi level lies less than 0.1 eV above a gap of about 0.3 eV, with 2 electrons between them for every 24 atoms, and less than 0.1 eV below a gap of about 0.6 eV, with 2 holes between them for every 24 atoms."]}, "run_times": {"this_property": ["r²SCAN+rVV10 single point with electric field gradients, 2 runs (24 atoms, spin-polarised): 2.0 min (144 k-points) and 5.5 min (280 k-points) on 16 vCPUs.", "r²SCAN+rVV10 single point (24 atoms, 144 k-points, spin-polarised): 5.8 min on 16 vCPUs (Intel Xeon).", "Together these used 3.6 vCPU-hours."]}}